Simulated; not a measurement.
{"formula": "ZnGeSb2", "space_group": "I-42d", "property": "Bader charges", "method": {"name": "r²SCAN+rVV10, with Bader's analysis of the density", "program": "our DFT code", "known_error": "In our tests on over 100 crystals, our DFT code's and VASP's mean charges of an element differed by 0.01 e in the median, and by about 0.3 e at most, in perchlorates, where our DFT code's match a calculation with all the electrons."}, "notes": ["A Bader charge is not an oxidation state: in a salt it's usually smaller, and in an alloy it also counts how the atoms share the space.", "Our own script averages the atoms' charges, and gives any maximum of the density on a bond between two like atoms of a non-metal or metalloid to those atoms.", "The values leave out spin–orbit coupling.", "The remaining notes are on the crystal's structure and ground state.", "With spin–orbit coupling a gap in r²SCAN+rVV10 is usually too narrow, so it needn't be nearer the real one than the gap without."], "caution": "The crystal's structure or ground state is in some doubt; see the notes after the results.", "structure": {"cell": {"a": 6.092, "c": 12.095}, "sites": [["Zn", "4a", 0, 0, 0], ["Ge", "4b", 0, 0, 0.5], ["Sb", "8d", 0.2453, 0.25, 0.125]], "relaxed_in": "r²SCAN+rVV10", "starting_structure": "a calculated one, made by putting other elements into a structure from the Materials Project or the Crystallography Open Database and relaxing it with the learned potential PET-OMat"}, "values": {"mean_charges_e": {"Zn": 0.3, "Ge": -0.01, "Sb": -0.15}, "mean_basin_volumes_Å3": {"Zn": 18.7, "Ge": 24.5, "Sb": 34.5}}, "ground_state": {"method": "r²SCAN+rVV10", "program": "our DFT code", "energy_above_hull_meV_per_atom": 15, "magnetic_order": "none"}, "notes_on_the_results": {"notes": ["The remaining notes are on the crystal's structure and ground state.", "In r²SCAN+rVV10, a gap as narrow as this crystal's is often half the real one, or less."]}, "run_times": {"this_property": ["Our DFT code, r²SCAN+rVV10 single point with Bader charges (8 atoms, 200 k-points): 22 s on 4 vCPUs (AMD EPYC)."]}}